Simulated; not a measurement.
{"formula": "BaPdSn", "space_group": "P2_1/c", "property": "electric field gradients and quadrupole couplings", "method": {"name": "r²SCAN", "program": "our DFT code", "known_error": "In our tests on 74 crystals, 83 quadrupole couplings of various elements lay typically 10% from the measured ones, and within 25% four times in five, though small ones can be far off."}, "notes": ["The gradients are for atoms at rest. Vzz is the tensor's principal value of largest size. A coupling is the size of eQVzz/h, for the isotope's tabulated quadrupole moment Q (Stone, IAEA, INDC(NDS)-0833, 2021).", "Spin–orbit coupling is left out, which can move the gradients at and beside Sn. In our tests it moved some heavy elements' by next to nothing, and Bi's in Bi₂Se₃ by over half.", "The gradient at Pd is what is left of large parts that cancel. In our repeats of gradients over 0.3 × 10²¹ V/m² that passed our other checks, our DFT code's and VASP's sizes differed by over a quarter at 3 of 36 sites of Pd and 12 of 55 of Pt."], "caution": "Some of these results are doubtful; see the notes after them.", "structure": {"cell": {"a": 6.839, "b": 7.072, "c": 8.575, "beta": 122.19}, "sites": [["Ba", "4e", 0.2127, 0.1401, 0.4138], ["Pd", "4e", 0.3807, 0.6024, 0.3263], ["Sn", "4e", 0.2607, 0.6293, 0.5753]], "relaxed_in": "r²SCAN", "starting_structure": "a calculated one from the Open Quantum Materials Database"}, "values": {"sites": {"Ba": {"Vzz_1e21_V_per_m2": -4.28, "asymmetry": 0.71, "Vzz_axis": "at 20° to its shortest bond (to Pd)", "isotope": "137Ba", "quadrupole_coupling_size_MHz": 24.4, "highest_NQR_line_MHz": 13.2}, "Pd": {"Vzz_1e21_V_per_m2": 13.3, "asymmetry": 0.31, "isotope": "105Pd", "quadrupole_coupling_size_MHz": 213, "highest_NQR_line_MHz": 62.7}, "Sn": {"Vzz_1e21_V_per_m2": 15.0, "asymmetry": 0.79}}}, "ground_state": {"method": "r²SCAN", "program": "our DFT code", "energy_above_hull_meV_per_atom": 0, "magnetic_order": "none"}, "notes_on_the_results": {"notes": ["At Pd and Sn, a coarser mesh of k-points may change the gradient by up to a quarter, or by 0.04 × 10²¹ V/m² where it is small."]}, "run_times": {"this_property": ["Our DFT code, r²SCAN single point with electric field gradients, 2 runs (12 atoms): 17 s (280 k-points) and 27 s (540 k-points) on 16 vCPUs (AMD EPYC)."]}}